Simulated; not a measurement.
{"formula": "Co(AsF3)2(AsF6)2", "space_group": "P2_1/c", "property": "relaxed structure and formation energy", "method": {"name": "r²SCAN+U+rVV10 (U = 2.3 eV on Co)", "program": "dft", "known_error": "On oxides and halides with a U in our tests, it missed measured formation enthalpies by 0.03 eV per atom and volumes by 2% on average; but in 131 F-rich crystals, r²SCAN+rVV10, mostly without a U, made every volume smaller than the measured one, by 6% on average. Its competing phases and elements may have used any of our builds. Put on one zero, their energies agreed within 0.13 meV per atom in nine of ten, but about one magnetic run in fifty ended in another state."}, "notes": ["The hull is built from a list of measured and predicted phases of these elements, in the same method. Most of those were relaxed by a learned potential and then loosely by DFT, which in a few left the potential's cell as it was.", "The energies of the metals with a U, and of O₂, F₂ and Cl₂, each have a shift that is fitted to measured formation enthalpies.", "In our tests on fluorides of Cr and Co, the method favoured the metal's higher valence by about 0.2 eV per metal atom, which bears on the energy above the hull.", "A label such as As1 counts that element's sites, in the structure's order.", "The formation energy is relative to Co's fitted energy, grey As and F₂'s fitted energy.", "Our list of phases has no other structure of this formula, so none was compared.", "In our tests on five chlorides and bromides, the gap in r²SCAN with a U was up to 1.5 eV too narrow. We have tested no fluoride, whose gap may be several eV too narrow.", "r²SCAN+U+rVV10 can choose the wrong magnetic order, or give one to a crystal that really has none."], "caution": "Some of these results are doubtful; see the notes after them.", "values": {"formation_energy_eV_per_atom": -2.294, "energy_above_hull_meV_per_atom": 0, "band_gap_eV": 4.13, "gap_is_direct": true, "least_direct_gap_eV": 4.13, "density_g_per_cm3": 3.77, "volume_Å3_per_atom": 13.41, "magnetic_order": "ferromagnetic", "kind_of_order_is_decided_in_this_method": false, "net_moment_μB_per_formula_unit": 3.0, "dimensions_of_bonding": 2, "is_polar": false, "nearest_neighbours_Å": {"As–F": 1.71, "Co–F": 2.03}, "neighbours": {"Co": "6 F at 2.03 Å [CoF₆ octahedron]", "As1 and As2": "6 F at 1.71 to 1.79 Å [AsF₆ octahedron]", "As3": "3 F (1 at 1.71, 1 at 1.72 and 1 at 1.82 Å) [AsF₃ trigonal pyramid]", "F1, F3 and F5": "1 As at 1.79 to 1.82 Å and 1 Co at 2.03 Å (As–F–Co 136 to 138°)", "F2, F4, F6, F7, F8 and F9": "1 As at 1.71 to 1.73 Å"}, "lowest_mixture_of_other_formulas": [{"formula": "Co(AsF6)2", "space_group": "P-1", "share_of_atoms": 0.652, "formation_energy_eV_per_atom": -2.3, "structure_is_by_analogy": true}, {"formula": "AsF3", "space_group": "Pna2_1", "share_of_atoms": 0.348, "formation_energy_eV_per_atom": -2.274, "structure_is_from": "the Materials Project"}], "energy_above_that_mixture_meV_per_atom": -3}, "structure": {"cell": {"a": 7.111, "b": 12.17, "c": 9.783, "beta": 133.21}, "sites": [["Co", "2a", 0, 0, 0], ["As", "2b", 0.5, 0, 0], ["As", "2d", 0.5, 0, 0.5], ["As", "4e", 0.0831, 0.2083, 0.5542], ["F", "4e", 0.0239, 0.1581, 0.9465], ["F", "4e", 0.0552, 0.7499, 0.3641], ["F", "4e", 0.2039, 0.0392, 0.2714], ["F", "4e", 0.2143, 0.0447, 0.7843], ["F", "4e", 0.3283, 0.5437, 0.5632], ["F", "4e", 0.3283, 0.5432, 0.0553], ["F", "4e", 0.3889, 0.2464, 0.7536], ["F", "4e", 0.4549, 0.6265, 0.4059], ["F", "4e", 0.4805, 0.6288, 0.92]], "relaxed_in": "r²SCAN+U+rVV10 (U = 2.3 eV on Co)", "before_relaxation": {"source": "a calculated one from the Materials Project", "space_group": "P2_1/c", "cell": {"a": 7.155, "b": 12.367, "c": 9.89, "beta": 133.45}, "sites": [["Co", "2a", 0, 0, 0], ["As", "2b", 0.5, 0, 0], ["As", "2d", 0.5, 0, 0.5], ["As", "4e", 0.0846, 0.211, 0.5608], ["F", "4e", 0.0265, 0.1564, 0.9549], ["F", "4e", 0.0456, 0.747, 0.3526], ["F", "4e", 0.2045, 0.0354, 0.2694], ["F", "4e", 0.2174, 0.0483, 0.7868], ["F", "4e", 0.326, 0.541, 0.5613], ["F", "4e", 0.3259, 0.5467, 0.0501], ["F", "4e", 0.3944, 0.2468, 0.758], ["F", "4e", 0.4449, 0.6242, 0.4011], ["F", "4e", 0.4933, 0.6265, 0.924]]}}, "notes_on_the_results": {"notes": ["DFT reaches this structure both by itself and after a learned potential has taken the relaxation's first steps. No distortion of lower symmetry was looked for, except any that an order of spins or orbitals brings, so the crystal may be unstable against one.", "Through its 6 F, Co shares corners with 6 As. Through their 6 F, As1 and As2 each share corners with 2 Co. Through its 3 F, As3 shares a corner with 1 Co.", "The strongest bonds, judged by their lengths, form layers, and the shortest contact between those is As–F at 2.65 Å.", "The relaxed crystal is itself among the listed phases, one from the Materials Project, and the Materials Project or the COD lists a sample in its space group.", "The magnetic order is undecided, since the lowest states are too close to rank with confidence. The spins lie 7.1 Å or more apart and hardly couple, so they would be paramagnetic at all but the lowest temperatures.", "Occupations of the d shells' natural orbitals, out of 1 for each spin, with U = 2.3 eV on Co: Co, majority 1.00 × 3, 0.99 × 2 and minority 1.00 × 2, 0.08, 0.07, 0.03.", "The electrons with a U may settle in several states, and this is the lowest that a search found in this cell.", "The band gap is direct, at Γ. Both edges of the gap belong to the minority spin."]}, "run_times": {"relaxation_and_ground_state": ["The learned potential PET-OMat, first guess at the structure, which DFT may not use (46 atoms): 12 s on 4 vCPUs (Intel Xeon).", "r²SCAN+U+rVV10 single point, 18 runs: from 13 s (46 atoms, 16 k-points, light settings) to 64 s (92 atoms, 12 k-points, spin-polarised, light settings) on 16 vCPUs, summing to 9.1 min.", "r²SCAN+U+rVV10 search for the lowest filling of the orbitals, 3 runs (46 atoms, 4 k-points, spin-polarised, light settings): 1.7 to 11 min each on 4 vCPUs (AMD EPYC), summing to 22 min.", "r²SCAN+U+rVV10 relaxation, 5 runs (46 atoms, spin-polarised): from 37 s (16 k-points, 2 steps) to 95 s (72 k-points, 2 steps) on 16 vCPUs (AMD EPYC), summing to 5.5 min.", "r²SCAN+U+rVV10 single point with band energies, 2 runs (46 atoms, 72 k-points, spin-polarised): 58 s (bands at 5 k-points) and 94 s (bands at 68 k-points) on 16 vCPUs (AMD EPYC).", "Together these used 6.0 vCPU-hours."]}}